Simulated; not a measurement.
{"step": "Nb(Cp)* → Nb(cyclo[CCHCHCHCH])* + H*", "abbreviations": {"Cp": "cyclopentadienyl, C5H5"}, "face": "NbSi₂(10-12)", "about": "Part of a network of reactions for the thermal atomic layer deposition of NbSi2 on itself. The slab was cut from the crystal at rev-vdW-DF2's lattice (a = 4.810, c = 6.607 Å), and is 7.6 Å thick, with its lowest 52% of atoms held and Si outermost. In rev-vdW-DF2 it had the lowest surface energy, by only 1 to 3%, of 24 endings of 6 low-index faces that aren't polar, each in its smallest cell, at chemical potentials midway between those of the film's equilibria with its two neighbouring solids. In rev-vdW-DF2's tests of this slab with Cl, CO and an adatom, a finer k-mesh than the energies' moved an energy of adsorption by up to 0.006 eV (0.5%), a wider cell (where the site was the same) by 0.01 eV (1.0%), and more held layers by 0.03 eV (2.5%), where the percentages are of those energies' mean size.", "method": "Plane-wave PAW DFT in our DFT code. rev-vdW-DF2 made the structures and vibrations, from starts that learned potentials proposed, and r²SCAN+rVV10, optB88-vdW and RPBE are single points on those structures. optB88-vdW is close kin to rev-vdW-DF2, so their agreement shows little, and RPBE has no dispersion, so it binds large fragments too weakly. A star marks what is adsorbed. Each fragment is alone in its cell on a clean face, where a film that grows is crowded and rough. Energies are electronic, with no zero-point energy unless they say so. The slab is Nb27Si60, with its lowest 45 atoms held, in a cell of 1.53 nm² by 25 Å, with a dipole correction. Its k-mesh is 2×2 shifted for structures and 3×3 shifted for energies, which are extrapolated from a Gaussian smearing of 0.2 eV. Each energy had a search for lower electronic states. rev-vdW-DF2's also tested for a magnet, and the other methods have spin only where it found one. Wavenumbers are with the slab held still, so by the reduced mass the stretch of a bond to one of its atoms is too low, by up to about half where that atom is much the lighter. Reactants and products are each at their lowest found, and apart, from runs that aren't among those timed here. Atoms count as bonded within 1.22 times the sum of their covalent radii plus 0.1 Å, and hollows of different stacking aren't told apart.", "search": "The learned potential PET-MAD began 18 scans and 40 guesses with the bonds half made, and refined the lowest, which it also tried at 24 other places. Another learned potential climbed from 32 copies of the lowest tops. DFT tried 2 of the lowest paths, and a lower one may exist. Moves between sites and conformers are taken to be faster than the step. One calculator jumped between all these structures, which is the likely cause of any warning on its trajectory's energy.", "known_errors": ["Against 15 barriers of small molecules on Ru, Rh, Ir and NiAl, derived from measurements (three are those of functionals that match molecular beams, one of them RPBE), the mean absolute error was 0.41 eV (46% of the mean size) in rev-vdW-DF2, 0.50 (55%) in r²SCAN+rVV10, 0.35 (39%) in optB88-vdW and 0.16 (18%) in RPBE. On average rev-vdW-DF2 put the 7 from the gas 0.56 eV (77%) too low, the 5 splittings on the surface 0.29 eV (31%) too low and the 3 recombinations 0.28 eV (22%) too high. In rev-vdW-DF2, 29 differences between them of over 0.2 eV (0.87 on average) were 58% off, and 86% had the right sign. So rev-vdW-DF2 missed our pass mark (0.2 eV and 25%, with differences under 50% off and 85% right in sign). RPBE met it. Trends between faces are barely tested. No measured case had a halogen, a precursor or a large ligand, or was on Mo or a silicide.", "In all 26 whole reactions that were checked against tabulated enthalpies (of metal halides, carbonyls and RuO₄), all four methods put the way from the gaseous precursor to the film too far uphill, by a mean 1.6 to 1.9 eV a molecule (47% to 57% of the mean size). Their spread doesn't show this error, and how it's shared among the steps is unknown.", "A random 162 steps were searched again on PET-MAD alone, about three times as hard and from another seed. In rev-vdW-DF2 its top was over 0.1 eV lower (about 14% of a typical barrier) in 24, and that much higher in 11. Only 10 of the lower ones were converged saddles that lead to the products, and those were at most 0.5 eV lower.", "As a test of the program alone, VASP made r²SCAN+rVV10 single points on the same structures for 1099 steps of smaller fragments without spin. Its barriers differed from our DFT code's by a mean 0.004 eV (0.6% of their mean size), and by at most 0.03."], "outcome": "The top is a saddle that was converged on DFT's forces, with a negative curvature along its mode. DFT relaxations from its two sides gave the structures before and after it. Those could stop at 0.05 eV/Å, so either may be a shelf and no true minimum.", "top_above_the_reactants_eV": {"rev-vdW-DF2": 1.55, "r²SCAN+rVV10": 1.67, "optB88-vdW": 1.66, "RPBE": 1.77, "range": "0.22 eV, 13% of their mean size (0.12 eV without RPBE)"}, "reaction_energy_eV": {"rev-vdW-DF2": 0.16, "r²SCAN+rVV10": 0.12, "optB88-vdW": 0.2, "RPBE": 0.36, "range": "0.24 eV, 114% of their mean size (0.08 eV without RPBE)", "signs": "agree"}, "rates": {"about": "By transition-state theory, at kT/h over the highest in free energy of the top and the two sides, with no tunnelling, diffusion or count of equivalent paths. Where two fragments meet, a constant is per site, and is to be multiplied by both coverages. The adsorbate's atoms vibrate harmonically on a rigid slab, with imaginary modes and those under 50 cm⁻¹ raised to that, which understates the entropy of what is loosely bound.", "°C": [200, 300, 400], "forward": {"rev-vdW-DF2_zero_point_change_to_the_top_eV": -0.19, "rev-vdW-DF2_prefactor_over_the_top_at_300_°C_per_s": "1.2e+12", "log10_rate_constant_per_s": {"rev-vdW-DF2": [-2.4, 0.1, 2.0], "r²SCAN+rVV10": [-3.8, -1.0, 1.0], "optB88-vdW": [-3.7, -0.9, 1.1], "RPBE": [-4.8, -1.8, 0.3], "range": [2.4, 1.9, 1.7], "range_without_RPBE": [1.4, 1.1, 1.0]}}, "backward": {"rev-vdW-DF2_zero_point_change_to_the_top_eV": -0.07, "rev-vdW-DF2_prefactor_over_the_top_at_300_°C_per_s": "1.1e+13", "log10_rate_constant_per_s": {"rev-vdW-DF2": [-1.1, 1.5, 3.2], "r²SCAN+rVV10": [-2.7, 0.1, 2.1], "optB88-vdW": [-1.9, 0.8, 2.7], "RPBE": [-1.2, 1.3, 3.1], "range": [1.6, 1.4, 1.1], "range_without_RPBE": [1.6, 1.4, 1.1]}}}, "in_rev-vdW-DF2": {"apart": {"Nb(Cp)*": "Nb to 2 Nb and 5 Si", "Nb(cyclo[CCHCHCHCH])*": "Nb to 2 Nb and 5 Si; C to 1 Si", "H*": "H to 1 Nb and 1 Si"}, "along_the_path": {"before": {"eV_against_the_top_on_the_structures_mesh": -1.57, "parting_C4–H5_Å": 1.09, "bonded": "Nb to 2 Nb and 5 Si"}, "top": {"eV_against_the_top_on_the_structures_mesh": 0.0, "parting_C4–H5_Å": 1.71, "bonded": "Nb to 2 Nb and 5 Si; C to 1 Nb; H to 1 Nb and 1 Si"}, "after": {"eV_against_the_top_on_the_structures_mesh": -0.09, "parting_C4–H5_Å": 2.23, "bonded": "Nb to 2 Nb and 5 Si; C to 1 Nb; H to 1 Nb and 1 Si"}}, "at_the_top": {"bonds_to_the_slab_Å": {"Nb1–Si(s)": [2.58, 2.61, 2.65, 2.77, 2.93], "Nb1–Nb(s)": [2.88, 3.42], "C4–Nb(s)": [2.36], "H5–Si(s)": [1.81], "H5–Nb(s)": [1.98]}, "own_bonds_Å": {"Nb1–C2": 2.39, "Nb1–C4": 2.23, "C2–C4": 1.46, "Nb1–C6": 2.38, "C4–C6": 1.45, "Nb1–C8": 2.47, "C6–C8": 1.42, "Nb1–C10": 2.48, "C2–C10": 1.42, "C8–C10": 1.42}, "bader_charge_e": 0.07, "bader_charges_e": {"Nb1": 1.05, "C2": -0.17, "C4": -0.41, "C6": -0.14, "C8": -0.14, "C10": -0.14}, "work_function_eV": {"clean": 4.98, "with_it": 4.26}, "d_band_centre_of_the_bonded_atoms_when_clean_eV": 0.64, "largest_move_of_a_slab_atom_Å": 0.44, "wavenumbers_cm-1": "838i 80 109 137 173 182 203 291 348 420 581 645 723 772 796 801 823 857 874 979 1017 1042 1085 1150 1259 1278 1315 1374 1385 3072 3111 3130 3143", "structure_Å": "Nb1 0.00 0.00 0.98; C2 -1.04 -1.66 2.34; H3 -1.07 -2.74 2.20; C4 -1.97 -0.70 1.76; H5 -3.44 -1.15 1.00; C6 -1.76 0.53 2.50; H7 -2.37 1.42 2.43; C8 -0.63 0.36 3.35; H9 -0.18 1.13 3.98; C10 -0.18 -0.98 3.26; H11 0.64 -1.43 3.82; Si(s) 0.11 0.27 -1.61; Nb(s) 0.86 2.83 -0.75; Nb(s) -2.33 -0.67 -0.57; Si(s) 2.04 -1.42 -0.58; Si(s) 2.44 0.92 0.05; Si(s) -0.37 -2.35 -0.16; Si(s) -1.48 1.88 0.02; Si(s) -4.71 -1.92 -0.02"}}, "run_times": ["a search for a fragment's poses with the learned potential PET-MAD (98 atoms): 866 s on 16 vCPUs (Intel Xeon).", "a search for a step's saddles with the learned potential PET-MAD (98 atoms): 1,603 s on 16 vCPUs (AMD EPYC).", "rev-vdW-DF2 search for a saddle and its ends in our DFT code, with the learned potential PET-MAD choosing the steps (98 atoms): 1,575 s on 16 vCPUs (AMD EPYC).", "rev-vdW-DF2 relaxation of a slab in our DFT code (87 atoms): 33 s on 16 vCPUs (AMD EPYC).", "rev-vdW-DF2 single point on a slab in our DFT code, with a search for lower electronic states, 3 runs (87 to 98 atoms): 16 to 830 s each on 16 vCPUs (AMD EPYC, Intel Xeon).", "r²SCAN+rVV10 single point on a slab in our DFT code, with a search for lower electronic states, 2 runs (87 to 98 atoms): 89 to 566 s each on 16 vCPUs (AMD EPYC, Intel Xeon).", "optB88-vdW single point on a slab in our DFT code, with a search for lower electronic states, 2 runs (87 to 98 atoms): 48 to 128 s each on 16 vCPUs (AMD EPYC, Intel Xeon).", "RPBE single point on a slab in our DFT code, with a search for lower electronic states, 2 runs (87 to 98 atoms): 24 to 124 s each on 16 vCPUs (AMD EPYC, Intel Xeon).", "searches for saddles and their ends with a learned potential, and not DFT (98 atoms): 36 s on one shared H100.", "rev-vdW-DF2 force constants of an adsorbate by finite differences in our DFT code, 2 runs (98 atoms): 436 to 507 s each on 16 vCPUs (AMD EPYC)."]}